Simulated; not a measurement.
{"formula": "Ba2Ge5Si3O18", "space_group": "P-6", "property": "effective masses", "method": {"name": "r²SCAN without spin–orbit coupling or phonons, as the bare bands' conductivity masses, averaged over each edge's carriers at 300 K", "program": "The DFT code and BoltzTraP2 26.3.1", "known_error": "We have no test on bands as narrow as its holes', whose masses depend strongly on the functional, and whose real carriers often hop as small polarons, while in our tests the electrons' masses of 12 semiconductors were 8% off HSE06's."}, "notes": ["A carrier's mass is the harmonic mean over directions.", "The distance to the next band is the least at one k-point, among the states within 0.1 eV of the edge.", "The remaining notes are on the crystal's structure and ground state.", "The gap in r²SCAN is typically 20 to 30% too narrow, by our tests."], "values": {"electron_mass_mₑ": 0.51, "electron_masses_by_direction_mₑ": {"in the ab plane": 0.5, "along c": 0.52}, "electron_density_of_states_mass_mₑ": 0.49, "effective_density_of_conduction_states_at_300_K_per_cm3": 8.7e+18, "conduction_bottom_at": "Γ", "distance_to_the_next_conduction_band_eV": 1.61, "hole_mass_mₑ": 3.7, "hole_masses_by_direction_mₑ": {"in the ab plane": 7.2, "along c": 1.9}, "hole_density_of_states_mass_mₑ": 7.6, "effective_density_of_valence_states_at_300_K_per_cm3": 5.3e+20, "valence_top_at": "M", "distance_to_the_next_valence_band_eV": 0.08}, "structure": {"cell": {"a": 6.692, "c": 9.763}, "sites": [["Ba", "2g", 0, 0, 0.2532], ["Ge", "2h", "1/3", "2/3", 0.2579], ["Ge", "3j", 0.4496, 0.0247, 0], ["Si", "3k", 0.457, 0.4153, 0.5], ["O", "3j", 0.3845, 0.2518, 0], ["O", "3k", 0.4105, 0.1481, 0.5], ["O", "6l", 0.0987, 0.6666, 0.3628], ["O", "6l", 0.1152, 0.4237, 0.1487]], "relaxed_in": "r²SCAN", "starting_structure": "a calculated one from the Materials Project"}, "ground_state": {"method": "r²SCAN", "program": "dft", "energy_above_hull_meV_per_atom": 12, "magnetic_order": "none"}, "run_times": {"this_property": ["r²SCAN single point with band energies, 5 runs (28 atoms, 48 k-points): from 15 s (bands at 24 k-points) to 63 s (bands at 320 k-points) on 16 vCPUs (AMD EPYC), summing to 3.2 min.", "BoltzTraP2, band interpolation and Boltzmann transport (28 atoms, 6 bands, 178 irreducible k-points): 4 s on 4 vCPUs (Intel Xeon).", "Together these used 52 vCPU-minutes."]}}